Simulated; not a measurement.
{"formula": "Nb5VRh2", "space_group": "P-4m2", "property": "magnetic moments under pressure", "method": {"name": "r²SCAN, from cells of slightly less and more volume with the shape and atoms relaxed, at 0 K", "program": "dft", "known_error": "In our tests of r²SCAN on three strongly magnetic metals, the net moment's fall with pressure was within 12% of the measured one in two of them, but three times too small in YFe₂, and in 29 crystals whose d ln m/d ln V was 1 or more, another meta-GGA found no magnetic order in half, and typically differed by a factor of two in the rest."}, "notes": ["The remaining notes are on the crystal's structure and ground state.", "r²SCAN can give a metal moments that are too large, or that the real one lacks, and can choose the wrong order."], "caution": "The crystal's structure or ground state is in some doubt; see the notes after the results.", "structure": {"cell": {"a": 5.104, "c": 5.064}, "sites": [["Nb", "1a", 0, 0, 0], ["Nb", "4k", 0.249, 0.5, 0.2554], ["V", "1d", 0, 0, 0.5], ["Rh", "2g", 0, 0.5, 0.7533]], "relaxed_in": "r²SCAN", "starting_structure": "a calculated one from the Open Quantum Materials Database"}, "values": {"log_moment_slope_with_log_volume": 7.88, "hydrostatic_bulk_modulus_GPa": 209}, "ground_state": {"method": "r²SCAN", "program": "dft", "energy_above_hull_meV_per_atom": 29, "magnetic_order": "ferromagnetic", "kind_of_order_is_decided_in_this_method": false}, "notes_on_the_results": {"notes": ["With 2% less and more volume (steps of 0.02 in ln V), and the shape and atoms relaxed, in the same magnetic order, the pressure changes by +4.36 and −3.98 GPa, which is a bulk modulus of 209 GPa. Each 1% of volume changes a by 0.33% and c by 0.34%.", "The integral of the spin density's size, which is 0.16 μB per atom, changes by −15.48% when squeezed and by +16.04% when stretched, so d ln m/d ln V is 7.88. The net moment changes by −0.069 and +0.075 μB per formula unit.", "The remaining notes are on the crystal's structure and ground state.", "The magnetic order is undecided, since the lowest states are too close to rank with confidence."]}, "run_times": {"this_property": ["r²SCAN relaxation in a fixed cell, 5 runs (8 atoms, 640 k-points, spin-polarised): from 19 s (1 step) to 38 s (3 steps) on 16 vCPUs (AMD EPYC), summing to 2.5 min."]}}